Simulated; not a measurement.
{"material": "amorphous SiO₂/largely crystalline HfO₂ with an oxide layer of 75% Ra and 25% Dy", "family": "dipole layers between amorphous silica and largely crystalline hafnia", "design": {"dopant": "Ra", "codopant": "Dy", "share": 25}, "added_cations_1e14_per_cm2": {"Dy": 1.81, "Ra": 5.44}, "method": "Learned potentials made this structure. NEP89 quenched the two films, and PET-MAD relaxed them, and then, with every mass set to 25 u, melted the middle of the stack at 5000 K, held it at 3200 K for 4.5 ps, cooled it to 1400 K in 9 ps and then to 100 K, and relaxed it. r²SCAN in our DFT code at 500 eV (PAW, Γ point, dipole correction) then relaxed it for up to 12 steps, towards 0.12 eV/Å. Atoms tagged 0 stayed where the potentials put them, and those tagged 2 moved as one body. The undoped stacks' and crystalline oxides' values were calculated beforehand in our DFT code, with the same PAW files. A threshold shift is the vacuum step of a blank, which is the same stack with a layer of HfO₂, less this stack's. The learned potential is poor for open 4f shells, so it melted Y in place of Dy, and only the DFT relaxation tells the two apart. There Dy is trivalent, with its 4f electrons held in the core, so their levels are left out of the gap.", "check_against_measurements": "This method missed its check: for six elements, differences between mean shifts were 0.32 V off, where 0.25 was allowed and predicting no change gives 0.44. That supports a large change's direction, and not its size. The other quantities are unchecked. Measured with Dy alone, in other stacks: about −0.25 V from a 1 nm cap, of which an unknown share reached the interface (Van Elshocht et al., Journal of Vacuum Science and Technology B 27, 209, 2009). No measured shift was compared for Ra.", "limits": "There is no silicon channel, gate metal or fixed charge, and the layer was put at the interface by hand. The potentials have no explicit long-range electrostatics. PET-MAD's energies favour large dipoles more than r²SCAN's do, so it probably exaggerates differences between layers. The slab's free faces can set its gap. The melt's height is fixed by an assumed volume for each oxide, which the added thickness mostly repeats.", "note": "This is one small glass. Its step scatters from glass to glass by 0.6 to 1.2 V, depending on the layer, so only the mean of many is a prediction. A state's shares are as our DFT code divides it among the atoms, and another division would give other shares.", "caution": "Some of these results are doubtful; see the notes after them.", "zero_of_the_shifts": "The blank only adds HfO₂ to HfO₂, which should shift nothing, yet its vacuum step lies 0.26 ± 0.05 V from that of the stack with no layer, for an unknown cause. So the zero of these shifts is unsure by about that much, and those from the blank were mostly more negative than the measured ones.", "threshold_shift_of_all_cells_V": {"mean": -1.025, "standard_error": 0.08, "cells": 124, "mean_from_the_stack_with_no_layer": -0.768}, "r2SCAN": {"vacuum_step_hafnia_less_silica_eV": -0.87, "slab_gap_eV": 3.988, "highest_filled_state_shares": {"O": 0.95, "Si": 0.0, "Hf": 0.04, "Dy": 0.0, "Ra": 0.0}, "lowest_empty_state_shares": {"O": 0.62, "Si": 0.04, "Hf": 0.09, "Dy": 0.06, "Ra": 0.19}, "threshold_shift_V": -0.988, "largest_force_left_eV_per_angstrom": 0.084, "dopants": {"Dy": {"effective_coordination_number": 4.62, "oxygen_bond_angstrom": 2.206, "share_of_its_oxygens_on_Si": 0.2, "share_of_its_oxygens_on_Hf": 0.6}, "Ra": {"effective_coordination_number": 5.05, "oxygen_bond_angstrom": 2.741, "share_of_its_oxygens_on_Si": 0.58, "share_of_its_oxygens_on_Hf": 0.38}}, "Si_O_Si_bridges": 44, "oxygens_on_one_Si": 8, "O_O_bonds": 0}, "structure_from_the_learned_potentials": {"cell_angstrom": [10.5, 10.5, 30.0], "elements": "O O Si O Si O O O O O Si Si O O O O O O O Si O O Si O O O O O Si O O O O Si O Si O Si O O Si O O O Si O O O Si O Si Si Si Si Si O O O O O O O O O Si Si Si Si O Si O Si Hf O O O Hf Hf O O O O O O Hf Hf O O O O O O O O O O O O O O O Hf Hf O O Hf Hf O O Hf Hf O O O Hf O O Hf Hf Hf O Hf O O O O O Hf O O Hf Hf O Hf O O O O Hf Hf O O Hf Hf Dy O O O Dy Ra O O Ra O O O Ra Ra O Ra Ra", "tags": "00010011011110000011101100110101000001010110010010111111110011111000000011221221212122212111122122222211211112222122112211212112221121111212111211111111111111111", "positions_angstrom": [[3.497, 2.172, 6.375], [4.709, 10.22, 8.702], [0.591, 2.062, 8.737], [7.467, 2.569, 9.439], [2.102, 1.363, 6.385], [1.678, 7.81, 5.277], [0.869, 2.149, 10.29], [4.556, 4.667, 13.16], [9.574, 1.588, 8.393], [8.82, 0.48, 10.581], [6.987, 4.028, 9.844], [9.502, 5.249, 11.511], [5.696, 4.016, 10.871], [1.025, 2.388, 5.72], [9.637, 4.157, 6.468], [4.038, 8.484, 5.929], [7.383, 0.137, 8.344], [5.687, 0.768, 6.535], [5.292, 8.168, 10.514], [5.07, 5.246, 11.721], [10.194, 6.23, 10.408], [10.448, 8.305, 9.01], [4.712, 1.001, 9.73], [8.198, 4.64, 10.742], [1.365, 6.654, 7.658], [8.922, 6.267, 8.089], [7.957, 7.662, 10.19], [2.432, 7.91, 9.939], [2.509, 8.99, 6.035], [0.921, 10.473, 11.542], [2.26, 10.498, 5.51], [3.264, 1.024, 10.572], [4.19, 7.248, 8.306], [8.236, 1.189, 9.212], [9.948, 6.637, 5.742], [6.011, 10.142, 7.676], [7.526, 5.428, 6.048], [3.988, 7.374, 9.897], [5.747, 3.474, 6.45], [2.714, 5.772, 14.818], [4.978, 2.168, 6.99], [6.984, 8.668, 12.539], [0.12, 4.133, 11.908], [4.911, 2.234, 8.633], [9.001, 5.64, 6.597], [6.293, 6.306, 11.966], [5.216, 6.1, 6.41], [1.629, 1.094, 7.934], [0.433, 2.947, 12.959], [0.963, 3.523, 8.097], [3.909, 4.718, 14.728], [9.326, 7.151, 9.384], [7.94, 9.448, 13.629], [1.848, 1.295, 11.237], [6.698, 7.739, 11.245], [3.928, 6.016, 10.844], [0.257, 3.355, 14.481], [9.836, 1.718, 12.71], [6.573, 4.87, 8.503], [2.074, 9.091, 7.588], [9.39, 9.622, 12.812], [5.802, 0.918, 10.855], [7.36, 0.384, 13.998], [1.898, 2.244, 12.573], [9.822, 0.335, 11.824], [6.244, 4.941, 6.896], [4.938, 7.596, 6.938], [1.471, 7.997, 8.583], [6.199, 8.6, 7.21], [1.042, 6.544, 6.059], [1.518, 5.007, 5.775], [0.704, 3.779, 6.495], [9.791, 9.002, 20.506], [2.552, 5.153, 18.953], [6.322, 6.502, 22.908], [9.822, 3.979, 22.718], [6.31, 3.814, 20.617], [8.071, 5.387, 23.2], [8.067, 9.266, 24.654], [8.146, 10.322, 21.072], [6.321, 3.978, 22.716], [8.066, 5.102, 21.029], [2.821, 6.502, 22.909], [9.383, 10.066, 18.724], [4.571, 5.388, 23.2], [1.07, 0.14, 23.186], [8.074, 6.827, 24.72], [8.1, 2.56, 20.912], [9.82, 1.259, 22.9], [4.6, 7.968, 20.306], [7.815, 7.832, 20.352], [1.021, 7.875, 21.035], [4.61, 5.051, 21.039], [4.568, 9.267, 24.657], [4.571, 6.826, 24.723], [1.096, 5.09, 21.124], [6.318, 9.23, 22.704], [4.569, 4.013, 24.669], [9.821, 6.505, 22.898], [4.569, 1.571, 24.714], [9.821, 9.233, 22.702], [6.322, 7.977, 24.29], [3.036, 1.458, 16.17], [4.536, 10.411, 21.042], [2.821, 9.228, 22.703], [8.189, 6.178, 19.234], [9.861, 3.618, 20.628], [1.153, 2.629, 20.68], [4.634, 2.582, 20.695], [1.07, 5.387, 23.198], [9.821, 7.975, 24.285], [1.072, 4.013, 24.67], [1.07, 1.571, 24.716], [9.913, 5.004, 19.092], [2.821, 7.976, 24.291], [2.82, 1.254, 22.898], [2.937, 10.439, 18.989], [4.621, 1.15, 19.274], [9.821, 2.721, 24.298], [6.32, 2.72, 24.296], [1.221, 1.331, 17.045], [1.238, 1.273, 19.135], [8.069, 4.013, 24.672], [7.753, 6.912, 17.405], [2.819, 3.978, 22.715], [6.499, 4.958, 18.855], [2.908, 2.473, 18.883], [4.569, 0.138, 23.184], [1.066, 6.826, 24.72], [6.32, 1.254, 22.902], [8.075, 1.091, 19.5], [2.928, 3.856, 20.526], [8.07, 1.571, 24.718], [2.781, 9.025, 20.483], [0.93, 10.378, 20.729], [4.778, 1.532, 17.16], [9.924, 7.506, 19.009], [1.069, 9.266, 24.656], [1.073, 6.444, 19.629], [8.07, 0.141, 23.185], [3.23, 0.191, 14.827], [3.408, 3.197, 15.153], [6.205, 9.046, 20.665], [2.82, 2.72, 24.294], [9.314, 8.291, 16.978], [6.502, 2.334, 18.98], [7.778, 3.391, 16.013], [9.776, 2.171, 18.992], [6.047, 3.433, 17.118], [4.49, 6.842, 17.995], [2.305, 7.842, 18.867], [9.237, 6.127, 12.814], [5.096, 1.328, 13.208], [5.118, 5.038, 15.782], [8.321, 8.634, 14.966], [10.494, 6.917, 15.886], [0.934, 4.642, 16.636], [1.015, 7.435, 13.519], [6.333, 10.3, 19.098], [9.265, 1.459, 15.581], [7.686, 5.829, 14.807]]}, "structure_after_r2SCAN": {"cell_angstrom": [10.5, 10.5, 30.0], "elements": "O O Si O Si O O O O O Si Si O O O O O O O Si O O Si O O O O O Si O O O O Si O Si O Si O O Si O O O Si O O O Si O Si Si Si Si Si O O O O O O O O O Si Si Si Si O Si O Si Hf O O O Hf Hf O O O O O O Hf Hf O O O O O O O O O O O O O O O Hf Hf O O Hf Hf O O Hf Hf O O O Hf O O Hf Hf Hf O Hf O O O O O Hf O O Hf Hf O Hf O O O O Hf Hf O O Hf Hf Dy O O O Dy Ra O O Ra O O O Ra Ra O Ra Ra", "tags": "00010011011110000011101100110101000001010110010010111111110011111000000011221221212122212111122122222211211112222122112211212112221121111212111211111111111111111", "positions_angstrom": [[3.497, 2.172, 6.375], [4.709, 10.22, 8.702], [0.591, 2.062, 8.737], [7.476, 2.578, 9.398], [2.102, 1.363, 6.385], [1.678, 7.81, 5.277], [0.891, 2.132, 10.275], [4.515, 4.733, 13.074], [9.574, 1.588, 8.393], [8.825, 0.487, 10.568], [7.016, 4.028, 9.841], [9.522, 5.25, 11.527], [5.73, 4.016, 10.872], [1.025, 2.388, 5.72], [9.637, 4.157, 6.468], [4.038, 8.484, 5.929], [7.383, 0.137, 8.344], [5.687, 0.768, 6.535], [5.264, 8.204, 10.489], [5.081, 5.278, 11.656], [10.19, 6.249, 10.418], [10.448, 8.305, 9.01], [4.732, 0.997, 9.733], [8.24, 4.629, 10.717], [1.365, 6.654, 7.658], [8.922, 6.267, 8.089], [7.946, 7.688, 10.152], [2.43, 7.932, 9.931], [2.509, 8.99, 6.035], [0.916, 10.471, 11.535], [2.26, 10.498, 5.51], [3.282, 0.986, 10.561], [4.19, 7.248, 8.306], [8.236, 1.189, 9.212], [9.948, 6.637, 5.742], [6.011, 10.142, 7.676], [7.526, 5.428, 6.048], [3.979, 7.393, 9.884], [5.747, 3.474, 6.45], [2.54, 5.931, 14.538], [4.978, 2.168, 6.99], [6.946, 8.722, 12.473], [0.146, 4.141, 11.907], [4.911, 2.234, 8.633], [9.001, 5.64, 6.597], [6.295, 6.34, 11.906], [5.216, 6.1, 6.41], [1.629, 1.094, 7.934], [0.493, 2.94, 12.93], [0.963, 3.523, 8.097], [3.799, 4.968, 14.585], [9.324, 7.154, 9.388], [7.822, 9.649, 13.504], [1.871, 1.273, 11.216], [6.681, 7.784, 11.198], [3.951, 6.003, 10.748], [0.416, 3.252, 14.473], [9.866, 1.754, 12.669], [6.573, 4.87, 8.503], [2.074, 9.091, 7.588], [9.339, 9.675, 12.789], [5.837, 0.943, 10.832], [7.291, 0.624, 13.69], [1.956, 2.265, 12.507], [9.824, 0.372, 11.815], [6.244, 4.941, 6.896], [4.938, 7.596, 6.938], [1.471, 7.997, 8.583], [6.199, 8.6, 7.21], [1.042, 6.544, 6.059], [1.518, 5.007, 5.775], [0.704, 3.779, 6.495], [9.53, 9.243, 20.292], [2.296, 5.399, 18.696], [6.053, 6.724, 22.659], [9.553, 4.201, 22.47], [6.022, 4.072, 20.352], [7.802, 5.609, 22.952], [7.798, 9.488, 24.405], [7.881, 10.572, 20.84], [6.052, 4.2, 22.468], [7.801, 5.334, 20.79], [2.552, 6.723, 22.661], [9.143, 10.325, 18.521], [4.302, 5.61, 22.951], [0.801, 0.361, 22.937], [7.805, 7.049, 24.472], [7.826, 2.804, 20.677], [9.551, 1.48, 22.651], [4.35, 8.216, 20.039], [7.544, 8.065, 20.16], [0.781, 8.102, 20.815], [4.334, 5.285, 20.81], [4.3, 9.489, 24.409], [4.302, 7.048, 24.474], [0.818, 5.336, 20.872], [6.049, 9.452, 22.456], [4.3, 4.235, 24.42], [9.552, 6.726, 22.65], [4.3, 1.793, 24.466], [9.552, 9.455, 22.454], [6.053, 8.198, 24.042], [2.757, 1.685, 16.007], [4.293, 10.647, 20.817], [2.552, 9.45, 22.455], [7.904, 6.426, 19.002], [9.587, 3.87, 20.357], [0.887, 2.883, 20.426], [4.346, 2.832, 20.439], [0.801, 5.609, 22.95], [9.552, 8.197, 24.036], [0.803, 4.235, 24.422], [0.801, 1.792, 24.468], [9.627, 5.245, 18.812], [2.552, 8.198, 24.042], [2.551, 1.476, 22.65], [2.664, 10.683, 18.801], [4.356, 1.372, 19.048], [9.552, 2.942, 24.049], [6.052, 2.942, 24.048], [0.936, 1.442, 16.859], [0.958, 1.49, 18.912], [7.8, 4.235, 24.424], [7.46, 7.264, 17.245], [2.55, 4.199, 22.466], [6.211, 5.216, 18.614], [2.632, 2.709, 18.599], [4.3, 0.36, 22.936], [0.797, 7.048, 24.472], [6.051, 1.476, 22.653], [7.797, 1.352, 19.276], [2.652, 4.106, 20.248], [7.801, 1.793, 24.47], [2.533, 9.234, 20.24], [0.657, 10.615, 20.525], [4.51, 1.644, 16.973], [9.646, 7.747, 18.843], [0.8, 9.488, 24.408], [0.822, 6.701, 19.376], [7.802, 0.363, 22.936], [3.029, 0.448, 14.661], [3.462, 3.463, 15.182], [5.944, 9.279, 20.421], [2.552, 2.942, 24.046], [9.097, 8.586, 16.835], [6.215, 2.595, 18.745], [7.284, 3.549, 15.722], [9.503, 2.42, 18.76], [5.611, 3.667, 16.864], [4.282, 7.204, 17.629], [2.045, 8.101, 18.628], [9.227, 6.105, 12.826], [5.022, 1.677, 13.135], [4.955, 5.485, 15.604], [8.049, 8.949, 14.925], [10.33, 7.245, 15.805], [0.768, 4.902, 16.414], [0.874, 7.689, 13.429], [6.084, 10.545, 18.866], [8.983, 1.685, 15.529], [7.476, 6.13, 14.714]]}, "notes_on_the_results": {"known_limit": "Where our DFT code holds a lanthanide's 4f shell in the core, it uses pslibrary's PAW files with an added f projector. That projector was set by agreement with VASP, so a repeat in VASP isn't wholly independent. "}, "run_times": ["melt and quench of 2 cells with the learned potential PET-MAD, 64 runs (161 atoms): 2,037 to 5,938 s each on 4 vCPUs (AMD EPYC, Intel Xeon).", "r²SCAN relaxation in our DFT code, 127 runs (161 atoms): 320 to 2,757 s each on 16 vCPUs (AMD EPYC, Intel Xeon).", "HSE06 single point in our DFT code, 4 runs (161 atoms): 553 to 1,303 s each on 16 vCPUs (AMD EPYC, Intel Xeon)."]}